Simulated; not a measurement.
{"formula": "TlSCN", "space_group": "Pbcm", "property": "dielectric response", "method": {"name": "r²SCAN perturbation theory, at 0 K", "program": "dft", "known_error": "In our tests against measurements, in r²SCAN, electronic permittivities of main-group and closed-shell compounds were typically 4% too high (65 crystals), and static ones from 20 to 40 were 16% off (20, mostly measured at room temperature)."}, "notes": ["The indices and the reflectance, at normal incidence, hold well below the gap and above the vibrations, and the polarisability is by Clausius and Mossotti's relation. A single permittivity is a mean over directions, and the single index and the reflectance follow from the mean electronic permittivity. The principal indices are listed lowest first, and the birefringence is their spread.", "Tensors have x along a and y in the plane of a and b, and a Born tensor is that of the atom at its site's listed position, with a row for each direction of the field.", "The listed frequencies are harmonic, at Γ and transverse, with each degenerate set given once. Stability away from Γ wasn't calculated.", "The values leave out spin–orbit coupling.", "The remaining notes are on the crystal's structure and ground state.", "The gap in r²SCAN is typically 20 to 30% too narrow, by our tests.", "With spin–orbit coupling a gap in r²SCAN is usually too narrow, so it needn't be nearer the real one than the gap without."], "structure": {"cell": {"a": 6.81, "b": 6.78, "c": 7.526}, "sites": [["Tl", "4c", 0.2083, 0.25, 0], ["C", "4d", 0.2382, 0.7193, 0.25], ["N", "4d", 0.118, 0.5937, 0.25], ["S", "4d", 0.4032, 0.8936, 0.25]], "relaxed_in": "r²SCAN", "starting_structure": "a calculated one from the Materials Cloud three-dimensional crystals database, as copied in the data set Massive Atomic Diversity"}, "values": {"static_permittivity": 21.7, "electronic_permittivity": 4.43, "ionic_permittivity": 17.3, "refractive_index": 2.1, "principal_refractive_indices": [1.959, 2.143, 2.204], "birefringence": 0.245, "reflectance_below_the_gap": 0.127, "electronic_polarisability_Å3_per_formula_unit": 11.1, "static_permittivity_tensor": [[17.9, 0, 0], [0, 21.8, 0], [0, 0, 25.3]], "electronic_permittivity_tensor": [[4.59, 0, 0], [0, 4.86, 0], [0, 0, 3.84]], "born_charges_e": [{"site": "Tl", "mean": 1.97, "tensor": [[1.99, 0, 0], [0, 2.02, 0.08], [0, -0.1, 1.89]]}, {"site": "C", "mean": 0.95, "tensor": [[1.51, 2.08, 0], [2.15, 1.7, 0], [0, 0, -0.37]]}, {"site": "N", "mean": -1.72, "tensor": [[-2.11, -0.78, 0], [-0.94, -2.15, 0], [0, 0, -0.9]]}, {"site": "S", "mean": -1.2, "tensor": [[-1.39, -0.48, 0], [-0.39, -1.57, 0], [0, 0, -0.63]]}], "infrared_active_frequencies_cm-1": [24, 50, 60, 67, 68, 89, 116, 119, 131, 163, 477, 488, 489, 784, 785, 2054, 2055], "permittivity_that_each_adds": [0.01, 7.08, 5.42, 0.01, 4.16, 0.08, 0.17, 0.16, 0.01, 0.07, 0.0, 0.0, 0.0, 0.01, 0.01, 0.04, 0.04], "other_optical_frequencies_cm-1": [24, 27, 31, 32, 40, 41, 45, 63, 74, 79, 81, 82, 84, 86, 97, 120, 121, 123, 134, 481, 482, 484, 486, 488, 784, 785, 2053, 2055], "highest_polar_longitudinal_frequency_cm-1": 2081}, "ground_state": {"method": "r²SCAN", "program": "dft", "energy_above_hull_meV_per_atom": 165, "magnetic_order": "none"}, "notes_on_the_results": {"notes": ["Of the 17.3 that the ions add to the mean permittivity, 7.08 comes from the vibration at 50 cm⁻¹ (kinetic energy 36% N, 23% S, 21% Tl and 20% C), 5.42 from that at 60 cm⁻¹ (30% N, 30% S, 22% Tl and 18% C) and 4.16 from that at 68 cm⁻¹ (35% S, 25% N, 22% Tl and 18% C). The polar vibrations' mean frequency, weighted by what each adds and taken over inverse squares, is 57 cm⁻¹.", "The lowest optical vibration's kinetic energy is 100% Tl, and the highest one's 61% C and 38% N.", "The structure's symmetry forbids piezoelectricity."]}, "run_times": {"this_property": ["r²SCAN DFPT Γ-point phonons, permittivity and Born charges with their ground state (16 atoms, 48 k-points, further k-points of its own for the field's response): 35 s on 16 vCPUs (AMD EPYC)."]}}